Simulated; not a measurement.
{"formula": "V2Pd8Cu", "space_group": "Immm", "property": "plasma frequency and Fermi velocity", "method": {"name": "r²SCAN", "program": "The DFT code and BoltzTraP2 26.3.1", "known_error": "In our tests on 28 metals, its plasma frequencies missed the measured ones by 13% in the median and were mostly too high, most of all in the magnets Fe and FeSn, at 1.7 and 2.6 times the measured."}, "notes": ["BoltzTraP2 interpolated the bands from 10676 irreducible k-points. The sums over the Fermi surface are at 300 K, without spin–orbit coupling, averaged over magnetic domains. The plasma frequency is Drude's, unscreened. All electrons are taken to have one mean free path λ, which isn't calculated. Correlations that make electrons heavier are left out.", "These are the figures of the magnetic order that is given, and can change much with that order.", "The remaining notes are on the crystal's structure and ground state.", "A non-collinear magnetic order, of which none was calculated, may be lower.", "r²SCAN can give a metal moments that are too large, or that the real one lacks, and can choose the wrong order."], "values": {"plasma_frequency_eV": 1.68, "rms_fermi_velocity_1e5_m_per_s": 1.8, "resistivity_times_mean_free_path_1e-16_ohm_m2": 34.6, "lowest_plasma_frequency_eV": 1.57, "highest_plasma_frequency_eV": 1.84, "resistivity_times_mean_free_path_along_best_axis_1e-16_ohm_m2": 28.9, "resistivity_times_mean_free_path_along_worst_axis_1e-16_ohm_m2": 41.2}, "structure": {"cell": {"a": 4.108, "b": 7.18, "c": 11}, "sites": [["V", "4i", 0, 0, 0.1999], ["Pd", "4g", 0, 0.1857, 0], ["Pd", "4j", 0.5, 0, 0.3571], ["Pd", "8l", 0, 0.2803, 0.3415], ["Cu", "2c", 0.5, 0.5, 0]], "relaxed_in": "r²SCAN", "starting_structure": "a calculated one from the Alexandria database"}, "ground_state": {"method": "r²SCAN", "program": "dft", "energy_above_hull_meV_per_atom": 77, "magnetic_order": "antiferromagnetic"}, "notes_on_the_results": {"notes": ["The plasma frequency is 1.84 eV along a, 1.60 along c and 1.57 along b, with a root mean square of 1.68. On their own k-mesh, these sums have 0.49 states per eV and atom at the Fermi level.", "The resistivity times λ is 28.9 × 10⁻¹⁶ Ω m² along a, 36.0 along c and 41.2 along b, with a harmonic mean of 34.6."]}, "run_times": {"this_property": ["r²SCAN single point with band energies, 84 runs (22 atoms, 288 k-points, spin-polarised): from 1.8 min to 6.5 min (both of those: bands at 238 k-points) on 16 vCPUs, summing to 5.5 h.", "BoltzTraP2, band interpolation and Boltzmann transport, 4 runs (22 atoms, 22 bands): from 5 s (201 irreducible k-points) to 19 s (1,342 irreducible k-points) on 4 vCPUs (AMD EPYC), summing to 37 s.", "BoltzTraP2, band interpolation and Boltzmann transport, 2 runs (22 atoms, 22 bands): 84 s (4,172 irreducible k-points) and 7.4 min (10,676 irreducible k-points) on 32 vCPUs (AMD EPYC).", "Together these used 92 vCPU-hours."]}}